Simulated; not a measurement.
{"material": "amorphous Ti₅₈Hf₃₁Sr₁₁ oxide", "family": "amorphous high-κ oxides", "design": {"base": "Ti", "second": "Hf", "second_percent": 31, "third": "Sr", "third_percent": 11, "fourth": null, "fourth_percent": 0, "nitrogen": 0}, "nominal_atomic_percent": {"Hf": 10.73, "O": 65.4, "Sr": 3.81, "Ti": 20.07}, "method": "One cell of this glass, which learned potentials quenched from the melt and DFT then relaxed. One cell's values scatter about the glass's. Springs kept the hot anions from pairing. So fast a quench leaves more disorder than a real glass has, and the composition may really crystallise or unmix. VASP then calculated the cells in r²SCAN+rVV10 at one k-point, without spin. A cell counts as relaxed if no force is over 0.15 eV/Å. A learned potential proposes how the ions follow a strain or a field, and directions in which it slides are pinned. That can leave one cell's modulus a fifth too high. The moduli are Voigt's averages, an upper bound. Neighbours are counted within 1.32 times the cation's usual distance to its three nearest anions, and their means are over the cations. The mean bond length averages each kind of bond's median. The formation energy is from the elements' crystals and molecules, whose runs had their own cutoff and k-meshes, with no correction. The electrons' responses are plain r²SCAN's. The spectrum is of independent electrons on a finer mesh, with the empty bands raised by HSE06's shift. Tauc's line is fitted where α is 30,000 to 200,000 per cm, and no gap is given where it ends well below the cells' lowest transitions. The index is at 633 nm, from ε∞ in a finite field, with that spectrum's dispersion.", "check_against_measurements": {"summary": "Against measurements on dense films and bulk glasses of oxides and oxynitrides, this method's mean error, and its root-mean-square error in a change, were: density 1% low and 5% (45 cases); Young's modulus 18% low and 21% (29 cases); index 1% high and 3% (34 cases); dielectric constant κ 3% low and 37% (76 cases); Tauc gap 13% low and 23% (31 cases, and 1 with no value). Over amorphous materials of all sorts, they were 1% high and 2% for 50 bond lengths, and 1% high and 13% for 53 coordination numbers. No formation energy or thermal conductivity was compared.", "properties": {"density": {"bar": "met", "least_change_taken_as_resolved": "12%"}, "Young's modulus": {"bar": "missed, with an error in a change of 21% (23% among films), against a bar of 11% and 64% for predicting no change", "least_change_taken_as_resolved": "26%"}, "refractive index": {"bar": "missed, with an error in a change of 4.1% among films, against a bar of 3.5% and 19% for predicting no change", "least_change_taken_as_resolved": "7%"}, "dielectric constant κ": {"bar": "missed, with an error in a change of 37% (45% among films), against a bar of 15% and 90% for predicting no change", "least_change_taken_as_resolved": "57%"}, "Tauc gap": {"bar": "missed, with an error in a change of 23%, against a bar of 9% and 39% for predicting no change", "least_change_taken_as_resolved": "26%"}, "mean bond length": {"bar": "missed, with an error in a change of 2.7% among films, against a bar of 2% and 22% for predicting no change", "least_change_taken_as_resolved": "4%"}, "mean coordination number": {"bar": "missed, with an error in a change of 13% (15% among films), against a bar of 10% and 69% for predicting no change", "least_change_taken_as_resolved": "17%"}}}, "atoms_in_the_cell": {"Hf": 10, "O": 64, "Sr": 4, "Ti": 20}, "density_g_per_cm3": 5.743, "youngs_modulus_gpa": 127.848, "mean_coordination": 6.118, "mean_bond_length_angstrom": 2.088, "formation_energy_ev_per_atom": -3.461, "static_dielectric_constant": 23.696, "refractive_index": 2.228, "tauc_gap_ev": 4.154, "bulk_modulus_gpa": 104.863, "shear_modulus_gpa": 49.293, "electronic_dielectric_constant": 4.73, "hse06_gap_between_levels_at_gamma_ev": 4.231, "failures": [], "structure_from_the_learned_potential": {"cubic_cell_side_angstrom": 10.621, "positions_angstrom": {"Hf": [[1.175, 3.741, 8.699], [10.482, 7.677, 8.53], [4.911, 4.342, 3.552], [5.028, 7.822, 7.981], [6.796, 2.513, 5.878], [5.956, 4.44, 8.737], [6.704, 1.744, 2.332], [5.192, 7.497, 4.475], [2.491, 6.7, 2.164], [10.54, 5.507, 0.675]], "O": [[4.493, 2.934, 9.453], [9.556, 6.409, 7.174], [9.568, 6.901, 10.186], [6.027, 0.743, 0.732], [1.191, 8.682, 7.168], [0.497, 7.057, 5.011], [3.256, 1.947, 0.792], [2.694, 3.161, 7.447], [4.933, 5.514, 5.307], [5.061, 2.94, 2.096], [10.216, 9.64, 3.207], [6.071, 8.455, 9.69], [2.853, 0.426, 6.911], [7.649, 5.175, 9.859], [5.428, 4.823, 0.142], [4.978, 0.616, 8.711], [4.085, 9.667, 0.613], [5.604, 8.327, 2.647], [7.384, 0.853, 6.83], [8.752, 1.296, 2.498], [6.102, 5.779, 2.781], [0.651, 9.341, 9.543], [3.243, 8.085, 9.117], [1.086, 1.984, 9.581], [0.213, 0.906, 7.231], [3.206, 7.113, 3.952], [0.536, 3.781, 4.727], [6.924, 0.833, 4.178], [5.101, 9.542, 4.782], [3.362, 4.781, 2.19], [10.6, 3.794, 7.08], [1.033, 0.682, 1.646], [2.132, 5.632, 6.14], [7.428, 4.286, 6.8], [3.919, 7.816, 6.295], [0.383, 1.086, 4.409], [8.918, 2.17, 5.308], [7.157, 2.763, 8.989], [9.069, 5.419, 4.941], [4.197, 5.728, 8.331], [8.405, 9.597, 5.018], [4.001, 6.983, 0.719], [0.182, 3.37, 1.43], [3.057, 0.687, 3.62], [5.183, 3.391, 7.041], [6.659, 6.499, 8.013], [2.408, 4.533, 10.322], [2.138, 9.374, 4.776], [7.054, 7.169, 5.228], [6.202, 9.141, 7.116], [1.251, 5.983, 8.564], [3.501, 3.499, 4.798], [9.102, 1.552, 10.388], [10.049, 4.132, 9.777], [0.727, 5.909, 2.46], [8.838, 5.582, 1.751], [7.097, 7.219, 0.78], [7.562, 3.379, 1.247], [4.964, 1.263, 5.932], [6.652, 3.334, 4.03], [2.649, 0.007, 9.552], [8.616, 8.508, 8.63], [1.518, 7.042, 0.221], [2.016, 8.822, 1.937]], "Sr": [[1.993, 2.756, 3.021], [7.402, 0.073, 9.092], [9.163, 3.715, 3.265], [9.056, 7.514, 3.568]], "Ti": [[2.081, 7.722, 5.611], [1.412, 10.413, 8.006], [7.933, 5.967, 6.346], [2.322, 9.073, 10.547], [6.788, 10.15, 5.707], [3.604, 4.54, 6.255], [7.696, 7.206, 9.565], [10.604, 2.233, 5.892], [0.184, 5.293, 5.753], [7.002, 5.387, 1.218], [0.158, 1.796, 0.502], [9.172, 0.412, 4.031], [8.382, 3.263, 10.154], [2.779, 6.269, 9.536], [4.326, 0.765, 10.479], [3.641, 0.0, 5.124], [5.316, 8.209, 0.911], [4.138, 1.802, 7.594], [1.36, 10.147, 3.077], [3.973, 3.635, 0.533]]}}, "structure_relaxed_by_dft": {"cubic_cell_side_angstrom": 10.598, "positions_angstrom": {"Hf": [[1.167, 3.732, 8.673], [10.452, 7.679, 8.498], [4.904, 4.322, 3.546], [5.008, 7.806, 7.976], [6.789, 2.501, 5.874], [5.946, 4.44, 8.71], [6.691, 1.73, 2.333], [5.191, 7.484, 4.441], [2.488, 6.675, 2.166], [10.523, 5.48, 0.676]], "O": [[4.466, 2.946, 9.422], [9.541, 6.396, 7.146], [9.558, 6.863, 10.14], [6.01, 0.722, 0.74], [1.194, 8.674, 7.157], [0.497, 7.047, 4.99], [3.24, 1.949, 0.79], [2.679, 3.152, 7.422], [4.937, 5.505, 5.297], [5.055, 2.934, 2.078], [10.187, 9.624, 3.179], [6.05, 8.441, 9.679], [2.854, 0.42, 6.905], [7.639, 5.163, 9.835], [5.42, 4.828, 0.14], [4.97, 0.629, 8.698], [4.051, 9.642, 0.625], [5.651, 8.341, 2.639], [7.363, 0.842, 6.819], [8.736, 1.315, 2.488], [6.079, 5.788, 2.792], [0.641, 9.32, 9.538], [3.22, 8.06, 9.109], [1.077, 1.962, 9.542], [0.218, 0.924, 7.21], [3.208, 7.096, 3.946], [0.542, 3.772, 4.711], [6.927, 0.786, 4.165], [5.095, 9.515, 4.78], [3.361, 4.766, 2.183], [10.569, 3.79, 7.055], [1.039, 0.675, 1.632], [2.124, 5.628, 6.135], [7.406, 4.277, 6.795], [3.911, 7.798, 6.287], [0.384, 1.082, 4.385], [8.89, 2.168, 5.288], [7.119, 2.75, 8.972], [9.039, 5.407, 4.925], [4.173, 5.703, 8.298], [8.44, 9.569, 5.047], [3.994, 6.984, 0.731], [0.182, 3.359, 1.418], [3.057, 0.69, 3.601], [5.171, 3.387, 7.022], [6.634, 6.481, 7.999], [2.385, 4.515, 10.289], [2.137, 9.358, 4.758], [7.046, 7.181, 5.225], [6.182, 9.122, 7.116], [1.224, 5.968, 8.547], [3.489, 3.506, 4.787], [9.069, 1.532, 10.36], [10.022, 4.109, 9.747], [0.727, 5.878, 2.465], [8.819, 5.567, 1.742], [7.091, 7.196, 0.777], [7.54, 3.372, 1.242], [4.942, 1.282, 5.904], [6.635, 3.295, 4.012], [2.646, 0.004, 9.539], [8.593, 8.49, 8.609], [1.511, 7.017, 0.229], [1.996, 8.791, 1.942]], "Sr": [[1.991, 2.752, 3.005], [7.376, 0.069, 9.076], [9.145, 3.709, 3.253], [9.042, 7.501, 3.554]], "Ti": [[2.083, 7.719, 5.612], [1.416, 10.414, 8.011], [7.916, 5.961, 6.33], [2.295, 9.04, 10.556], [6.804, 10.092, 5.702], [3.609, 4.549, 6.246], [7.692, 7.172, 9.551], [10.579, 2.236, 5.872], [0.19, 5.294, 5.732], [6.978, 5.373, 1.226], [0.156, 1.78, 0.49], [9.148, 0.411, 4.021], [8.359, 3.243, 10.129], [2.756, 6.249, 9.503], [4.303, 0.758, 10.462], [3.655, 0.019, 5.114], [5.309, 8.21, 0.908], [4.12, 1.811, 7.584], [1.351, 10.131, 3.086], [3.969, 3.629, 0.526]]}}, "run_times": ["melt and quench on the learned potential PET-MAD-S 1.6 (with VASP's single points, to correct its pressure), 6 runs (98 to 101 atoms): 6,459 to 10,129 s each on 4 vCPUs (AMD EPYC).", "r²SCAN+rVV10 relaxation in VASP, 6 runs (98 to 101 atoms): 394 to 1,583 s each on 16 vCPUs (AMD EPYC, Intel Xeon).", "r²SCAN response to a field in VASP, 4 runs (98 to 101 atoms): 783 to 2,538 s each on 16 vCPUs (AMD EPYC).", "r²SCAN+rVV10 force constants in VASP, 4 runs (98 to 101 atoms): 408 to 2,420 s each on 16 vCPUs (AMD EPYC).", "r²SCAN+rVV10 elastic constants in VASP, 6 runs (98 to 101 atoms): 995 to 1,627 s each on 16 vCPUs (AMD EPYC).", "HSE06 levels in VASP, 4 runs (98 to 101 atoms): 134 to 337 s each on 16 vCPUs (AMD EPYC, Intel Xeon).", "r²SCAN optical spectrum in VASP, 4 runs (98 to 101 atoms): 531 to 1,030 s each on 16 vCPUs (AMD EPYC, Intel Xeon)."]}